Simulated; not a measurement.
{"formula": "Y3Zn2Al9", "space_group": "Immm", "property": "electric field gradients and quadrupole couplings", "method": {"name": "r²SCAN", "program": "dft", "known_error": "In our tests on 74 crystals, 83 quadrupole couplings of various elements lay typically 10% from the measured ones, and within 25% four times in five, though small ones can be far off."}, "notes": ["The gradients are for atoms at rest. Vzz is the tensor's principal value of largest size. A coupling is the size of eQVzz/h, for the isotope's tabulated quadrupole moment Q (Stone, IAEA, INDC(NDS)-0833, 2021). A site's number counts its element's sites in the structure's order."], "caution": "Some of these results are doubtful; see the notes after them.", "values": {"sites": {"Y1": {"Vzz_1e21_V_per_m2": -2.64, "asymmetry": 0.55}, "Y2": {"Vzz_1e21_V_per_m2": 1.48, "asymmetry": 0.7}, "Zn": {"Vzz_1e21_V_per_m2": 1.15, "asymmetry": 0.29, "isotope": "67Zn", "quadrupole_coupling_size_MHz": 3.39, "highest_NQR_line_MHz": 1.0}, "Al1": {"Vzz_1e21_V_per_m2": -1.95, "asymmetry": 0.68, "Vzz_axis": "along c", "isotope": "27Al", "quadrupole_coupling_size_MHz": 6.92, "highest_NQR_line_MHz": 1.93}, "Al2": {"Vzz_1e21_V_per_m2": 1.71, "asymmetry": 0.76, "Vzz_axis": "at 74° to its shortest bond (to Al)", "isotope": "27Al", "quadrupole_coupling_size_MHz": 6.07, "highest_NQR_line_MHz": 1.67}, "Al3": {"Vzz_1e21_V_per_m2": 0.55, "asymmetry": 0.57, "Vzz_axis": "at 67° to its shortest bond (to Zn)", "isotope": "27Al", "quadrupole_coupling_size_MHz": 1.97, "highest_NQR_line_MHz": 0.558}}}, "structure": {"cell": {"a": 4.259, "b": 10.035, "c": 12.363}, "sites": [["Y", "2a", 0, 0, 0], ["Y", "4i", 0, 0, 0.315], ["Zn", "4h", 0, 0.2084, 0.5], ["Al", "2d", 0.5, 0, 0.5], ["Al", "8l", 0, 0.2773, 0.1359], ["Al", "8l", 0, 0.3716, 0.3404]], "relaxed_in": "r²SCAN", "starting_structure": "a calculated one from the Alexandria database"}, "ground_state": {"method": "r²SCAN", "program": "dft", "energy_above_hull_meV_per_atom": 39, "magnetic_order": "none"}, "notes_on_the_results": {"notes": ["By Löwdin's projections, Al1's p orbital along the axis of Vzz holds 0.79 electrons, and the two across it 0.79 each on average; Al2's p orbital along the axis of Vzz holds 0.73 electrons, and the two across it 0.83 each on average; Al3's p orbital along the axis of Vzz holds 0.76 electrons, and the two across it 0.83 each on average. These counts move charge from anions to cations, so they compare only between sites with like neighbours, and to about 0.03 electron. In our tests an imbalance of under 0.2 electron followed the gradient poorly.", "At Y1, Y2 and Zn, a coarser mesh of k-points may change the gradient by up to a quarter, or by 0.04 × 10²¹ V/m² where it is small."]}, "run_times": {"this_property": ["r²SCAN single point with electric field gradients, 2 runs (14 atoms): 7 s (375 k-points) and 12 s (768 k-points) on 16 vCPUs (AMD EPYC).", "r²SCAN single point (14 atoms, 375 k-points): 9 s on 16 vCPUs (AMD EPYC).", "Together these used 7.5 vCPU-minutes."]}}